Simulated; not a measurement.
{"material": "amorphous SiO₂/largely crystalline HfO₂ with an oxide layer of Y", "family": "dipole layers between amorphous silica and largely crystalline hafnia", "design": {"dopant": "Y", "codopant": null, "share": 50}, "added_cations_1e14_per_cm2": {"Y": 7.26}, "method": "Learned potentials made this structure. NEP89 quenched the two films, and PET-MAD relaxed them, and then, with every mass set to 25 u, melted the middle of the stack at 5000 K, held it at 3200 K for 4.5 ps, cooled it to 1400 K in 9 ps and then to 100 K, and relaxed it. r²SCAN at 500 eV (PAW, Γ point, dipole correction) then relaxed it for up to 12 steps, towards 0.12 eV/Å. Atoms tagged 0 stayed where the potentials put them, and those tagged 2 moved as one body. The undoped stacks' and crystalline oxides' values were calculated beforehand in the DFT code, with the same PAW files. A threshold shift is the vacuum step of a blank, which is the same stack with a layer of HfO₂, less this stack's.", "check_against_measurements": "This method missed its check: for six elements, differences between mean shifts were 0.32 V off, where 0.25 was allowed and predicting no change gives 0.44. That supports a large change's direction, and not its size. The other quantities are unchecked. Measured with Y alone, in other stacks: −0.14 V for 0.1 nm of its oxide, and −0.22 V for 0.7 nm (Zheng et al., IEEE Transactions on Electron Devices, 2022).", "limits": "There is no silicon channel, gate metal or fixed charge, and the layer was put at the interface by hand. The potentials have no explicit long-range electrostatics. PET-MAD's energies favour large dipoles more than r²SCAN's do, so it probably exaggerates differences between layers. The slab's free faces can set its gap. The melt's height is fixed by an assumed volume for each oxide, which the added thickness mostly repeats.", "note": "This is one small glass. Its step scatters from glass to glass by 0.6 to 1.2 V, depending on the layer, so only the mean of many is a prediction. A state's shares are as the DFT code divides it among the atoms, and another division would give other shares.", "zero_of_the_shifts": "The blank only adds HfO₂ to HfO₂, which should shift nothing, yet its vacuum step lies 0.26 ± 0.05 V from that of the stack with no layer, for an unknown cause. So the zero of these shifts is unsure by about that much, and those from the blank were mostly more negative than the measured ones.", "threshold_shift_of_all_cells_V": {"mean": -0.468, "standard_error": 0.07, "cells": 128, "mean_from_the_stack_with_no_layer": -0.203}, "r2SCAN": {"vacuum_step_hafnia_less_silica_eV": -1.508, "slab_gap_eV": 3.875, "highest_filled_state_shares": {"O": 0.93, "Si": 0.0, "Hf": 0.01, "Y": 0.05}, "lowest_empty_state_shares": {"O": 0.47, "Si": 0.0, "Hf": 0.52, "Y": 0.01}, "threshold_shift_V": 0.741, "largest_force_left_eV_per_angstrom": 0.082, "dopants": {"Y": {"effective_coordination_number": 5.05, "oxygen_bond_angstrom": 2.234, "share_of_its_oxygens_on_Si": 0.25, "share_of_its_oxygens_on_Hf": 0.78}}, "Si_O_Si_bridges": 44, "oxygens_on_one_Si": 8, "O_O_bonds": 0}, "structure_from_the_learned_potentials": {"cell_angstrom": [10.5, 10.5, 29.0], "elements": "O Si Si O O Si Si O O Si O O O O O O Si Si O O O O O Si O O O O O Si O O Si Si Si O O O O O Si O Si O O Si O Si O O O O O O Si Si Si O Si O Si O O O O O Si Si Si O O O O O Hf O O O O O Hf O Hf O Hf O O O O Hf O O O O O Hf O Hf Hf O Hf O O Hf Hf O O O O Hf O O Hf O O Hf Hf O Hf Hf O Hf Hf O O O Hf O O O O Hf O Hf O O Hf Hf O O O O O O O Y O Y O Y O O Y O O Y O O Y O Y O O Y", "tags": "10001001011011011111001100001111101001110010110010011001110010110010011122221221212122121122222112222121121211221221121211111121211221122211111111111111111111111111", "positions_angstrom": [[1.836, 4.595, 10.082], [0.858, 0.258, 6.49], [0.683, 7.931, 6.142], [0.767, 7.976, 7.773], [6.385, 4.447, 15.59], [5.648, 7.048, 6.397], [1.409, 3.101, 6.556], [4.699, 6.217, 12.829], [6.904, 7.275, 5.345], [2.796, 0.2, 10.736], [0.445, 8.153, 12.189], [8.52, 2.298, 8.018], [6.489, 9.381, 9.461], [4.344, 0.131, 10.202], [2.857, 6.079, 7.862], [10.477, 4.454, 15.292], [3.922, 6.79, 14.165], [6.254, 1.762, 11.748], [8.537, 7.682, 11.281], [2.048, 9.411, 10.041], [10.346, 3.455, 6.297], [1.143, 9.414, 5.608], [2.712, 0.19, 12.33], [9.716, 8.833, 11.342], [4.306, 6.373, 5.741], [8.108, 4.556, 6.796], [7.948, 8.412, 7.429], [8.141, 2.042, 5.545], [6.334, 0.129, 11.94], [7.78, 2.705, 9.38], [9.035, 3.056, 10.396], [2.716, 7.722, 13.56], [4.916, 6.851, 11.365], [8.178, 8.204, 5.809], [5.579, 9.759, 10.76], [1.36, 10.481, 8.013], [1.685, 6.778, 5.615], [2.34, 1.751, 10.311], [6.291, 6.351, 10.708], [7.346, 9.977, 14.7], [8.206, 0.493, 6.098], [6.148, 6.028, 7.545], [8.716, 3.604, 11.862], [6.993, 0.261, 7.193], [3.351, 5.607, 15.08], [1.118, 7.498, 13.485], [1.627, 2.932, 8.142], [8.802, 3.104, 6.622], [10.064, 9.078, 9.759], [5.395, 8.51, 7.126], [6.852, 3.969, 9.048], [9.282, 10.174, 12.048], [3.765, 6.45, 10.301], [9.749, 0.4, 6.613], [2.838, 5.842, 6.268], [2.42, 3.13, 9.512], [7.891, 6.341, 10.716], [8.225, 5.137, 11.821], [6.639, 9.308, 7.862], [1.596, 1.596, 5.922], [0.701, 4.337, 13.816], [2.412, 4.269, 5.983], [5.02, 8.451, 11.503], [6.721, 1.801, 10.175], [9.667, 7.594, 5.619], [8.064, 9.692, 5.104], [3.122, 5.362, 9.322], [0.899, 9.18, 8.864], [7.376, 5.182, 8.114], [8.333, 6.004, 9.174], [9.819, 3.629, 13.06], [3.865, 3.88, 9.138], [4.65, 6.477, 22.085], [4.32, 8.226, 23.896], [3.171, 9.977, 23.47], [7.129, 4.727, 23.85], [6.8, 3.269, 18.461], [9.573, 8.23, 23.893], [7.172, 9.98, 21.89], [4.949, 2.335, 12.412], [0.508, 1.227, 22.364], [1.798, 10.223, 18.108], [5.764, 4.726, 22.371], [5.768, 1.174, 20.18], [3.174, 2.977, 23.468], [1.877, 4.732, 23.846], [3.159, 7.555, 19.67], [7.177, 6.471, 21.888], [4.589, 6.082, 17.626], [6.425, 10.065, 18.843], [4.648, 2.977, 22.077], [4.646, 9.98, 22.085], [9.899, 6.481, 22.08], [1.875, 1.227, 23.836], [9.572, 4.732, 23.896], [10.277, 9.955, 19.069], [8.35, 9.268, 19.452], [8.428, 6.477, 23.473], [5.762, 1.229, 22.375], [9.57, 1.223, 23.892], [8.426, 2.978, 23.478], [1.766, 2.715, 17.479], [1.922, 2.981, 21.884], [1.414, 2.919, 19.614], [8.44, 4.384, 18.848], [7.178, 2.978, 21.892], [4.471, 2.911, 17.573], [9.898, 2.981, 22.088], [3.14, 4.584, 19.399], [6.318, 2.539, 16.533], [9.892, 9.977, 22.075], [7.131, 8.227, 23.842], [8.245, 4.541, 14.922], [1.922, 9.974, 21.883], [1.926, 6.477, 21.883], [3.247, 1.162, 17.318], [7.965, 7.362, 20.011], [4.317, 1.232, 23.896], [0.734, 9.903, 16.131], [3.174, 6.476, 23.471], [5.598, 4.694, 20.344], [4.917, 2.937, 19.586], [4.796, 6.365, 19.514], [9.44, 6.27, 19.208], [0.683, 4.703, 20.334], [9.918, 3.086, 18.808], [0.513, 4.731, 22.369], [5.892, 8.144, 20.193], [1.879, 8.229, 23.84], [6.818, 0.776, 17.365], [2.551, 0.252, 15.649], [8.426, 9.976, 23.472], [7.128, 1.231, 23.851], [1.395, 6.458, 19.63], [0.625, 8.323, 20.2], [4.319, 4.723, 23.891], [0.512, 8.231, 22.365], [5.76, 8.228, 22.372], [1.373, 5.99, 17.702], [3.17, 1.738, 19.54], [6.969, 6.195, 18.799], [8.141, 2.511, 15.444], [6.438, 8.61, 17.413], [0.582, 1.081, 20.209], [0.544, 8.109, 14.926], [10.134, 6.672, 16.551], [4.815, 1.465, 15.57], [2.994, 9.791, 19.885], [8.75, 4.623, 16.976], [3.292, 1.658, 13.705], [4.449, 10.248, 18.179], [7.592, 2.546, 12.513], [6.321, 6.654, 16.457], [9.948, 0.534, 17.473], [10.461, 0.818, 15.003], [8.662, 0.702, 13.782], [10.377, 8.55, 17.498], [4.976, 7.717, 15.019], [5.635, 9.787, 15.711], [0.826, 5.877, 13.348], [10.118, 2.491, 16.633], [1.89, 3.305, 13.796], [8.273, 6.466, 15.28], [3.023, 4.722, 16.997]]}, "structure_after_r2SCAN": {"cell_angstrom": [10.5, 10.5, 29.0], "elements": "O Si Si O O Si Si O O Si O O O O O O Si Si O O O O O Si O O O O O Si O O Si Si Si O O O O O Si O Si O O Si O Si O O O O O O Si Si Si O Si O Si O O O O O Si Si Si O O O O O Hf O O O O O Hf O Hf O Hf O O O O Hf O O O O O Hf O Hf Hf O Hf O O Hf Hf O O O O Hf O O Hf O O Hf Hf O Hf Hf O Hf Hf O O O Hf O O O O Hf O Hf O O Hf Hf O O O O O O O Y O Y O Y O O Y O O Y O O Y O Y O O Y", "tags": "10001001011011011111001100001111101001110010110010011001110010110010011122221221212122121122222112222121121211221221121211111121211221122211111111111111111111111111", "positions_angstrom": [[1.852, 4.567, 10.082], [0.858, 0.258, 6.49], [0.683, 7.931, 6.142], [0.767, 7.976, 7.773], [6.339, 4.195, 15.488], [5.648, 7.048, 6.397], [1.409, 3.101, 6.556], [4.703, 6.067, 12.747], [6.904, 7.275, 5.345], [2.81, 0.156, 10.701], [0.446, 8.041, 12.108], [8.52, 2.298, 8.018], [6.508, 9.348, 9.465], [4.36, 0.062, 10.189], [2.857, 6.079, 7.862], [10.479, 4.273, 15.236], [3.877, 6.573, 14.078], [6.19, 1.744, 11.69], [8.524, 7.637, 11.266], [2.062, 9.372, 10.012], [10.346, 3.455, 6.297], [1.143, 9.414, 5.608], [2.703, 0.076, 12.287], [9.716, 8.766, 11.304], [4.306, 6.373, 5.741], [8.108, 4.556, 6.796], [7.948, 8.412, 7.429], [8.141, 2.042, 5.545], [6.345, 0.118, 11.921], [7.747, 2.678, 9.358], [9.006, 2.963, 10.385], [2.68, 7.512, 13.471], [4.927, 6.799, 11.331], [8.178, 8.204, 5.809], [5.594, 9.703, 10.764], [1.36, 10.481, 8.013], [1.685, 6.778, 5.615], [2.384, 1.722, 10.294], [6.291, 6.322, 10.638], [7.31, 9.689, 14.616], [8.206, 0.493, 6.098], [6.148, 6.028, 7.545], [8.657, 3.542, 11.822], [6.993, 0.261, 7.193], [3.295, 5.368, 14.954], [1.08, 7.324, 13.389], [1.627, 2.932, 8.142], [8.802, 3.104, 6.622], [10.056, 9.061, 9.735], [5.395, 8.51, 7.126], [6.852, 3.969, 9.048], [9.3, 10.104, 12.012], [3.758, 6.455, 10.272], [9.749, 0.4, 6.613], [2.838, 5.842, 6.268], [2.446, 3.111, 9.5], [7.889, 6.303, 10.684], [8.205, 5.08, 11.76], [6.639, 9.308, 7.862], [1.596, 1.596, 5.922], [0.651, 4.19, 13.745], [2.412, 4.269, 5.983], [5.064, 8.396, 11.534], [6.662, 1.781, 10.125], [9.667, 7.594, 5.619], [8.064, 9.692, 5.104], [3.12, 5.349, 9.312], [0.899, 9.18, 8.864], [7.376, 5.182, 8.114], [8.362, 5.985, 9.151], [9.734, 3.525, 13.035], [3.879, 3.876, 9.116], [4.643, 6.196, 21.96], [4.312, 7.946, 23.771], [3.164, 9.696, 23.345], [7.121, 4.446, 23.725], [6.753, 3.008, 18.333], [9.566, 7.949, 23.768], [7.164, 9.7, 21.765], [4.865, 2.272, 12.34], [0.5, 0.946, 22.239], [1.764, 9.955, 17.985], [5.757, 4.446, 22.246], [5.734, 0.906, 20.056], [3.167, 2.696, 23.343], [1.869, 4.452, 23.721], [3.133, 7.267, 19.525], [7.17, 6.19, 21.763], [4.561, 5.806, 17.497], [6.4, 9.815, 18.73], [4.64, 2.696, 21.952], [4.638, 9.699, 21.96], [9.891, 6.2, 21.955], [1.868, 0.946, 23.711], [9.565, 4.452, 23.772], [10.235, 9.688, 18.955], [8.315, 8.995, 19.324], [8.42, 6.197, 23.348], [5.755, 0.949, 22.25], [9.563, 0.942, 23.767], [8.418, 2.698, 23.353], [1.728, 2.463, 17.372], [1.915, 2.7, 21.759], [1.368, 2.632, 19.491], [8.386, 4.126, 18.737], [7.17, 2.697, 21.767], [4.425, 2.652, 17.453], [9.891, 2.7, 21.963], [3.183, 4.32, 19.284], [6.273, 2.292, 16.428], [9.884, 9.697, 21.95], [7.124, 7.946, 23.717], [8.198, 4.293, 14.834], [1.915, 9.694, 21.758], [1.919, 6.196, 21.758], [3.21, 0.903, 17.216], [7.92, 7.098, 19.884], [4.309, 0.951, 23.771], [0.67, 9.684, 16.02], [3.167, 6.196, 23.346], [5.626, 4.418, 20.224], [4.882, 2.682, 19.466], [4.763, 6.069, 19.385], [9.408, 6.001, 19.098], [0.685, 4.43, 20.207], [9.87, 2.831, 18.701], [0.505, 4.451, 22.244], [5.866, 7.86, 20.074], [1.871, 7.948, 23.715], [6.785, 0.524, 17.261], [2.458, 0.075, 15.538], [8.418, 9.696, 23.347], [7.121, 0.951, 23.726], [1.36, 6.199, 19.517], [0.62, 8.067, 20.075], [4.311, 4.442, 23.766], [0.504, 7.95, 22.24], [5.753, 7.948, 22.247], [1.348, 5.732, 17.598], [3.133, 1.468, 19.409], [6.94, 5.928, 18.664], [8.103, 2.267, 15.355], [6.399, 8.344, 17.322], [0.549, 0.813, 20.089], [0.496, 7.887, 14.834], [10.096, 6.418, 16.455], [4.784, 1.205, 15.465], [2.956, 9.495, 19.748], [8.709, 4.361, 16.875], [3.254, 1.533, 13.654], [4.418, 9.978, 18.056], [7.496, 2.538, 12.481], [6.289, 6.406, 16.342], [9.922, 0.299, 17.387], [10.359, 0.59, 14.912], [8.528, 0.527, 13.724], [10.339, 8.304, 17.392], [4.91, 7.486, 14.959], [5.594, 9.536, 15.627], [0.753, 5.716, 13.235], [10.086, 2.26, 16.53], [1.822, 3.144, 13.672], [8.237, 6.21, 15.185], [2.985, 4.467, 16.883]]}, "run_times": ["melt and quench of 2 cells with the learned potential PET-MAD, 64 runs (164 atoms): 2,638 to 8,267 s each on 4 vCPUs (AMD EPYC, Intel Xeon).", "r²SCAN relaxation, 128 runs (164 atoms): 107 to 719 s each on 16 vCPUs (AMD EPYC, Intel Xeon).", "HSE06 single point, 4 runs (164 atoms): 399 to 619 s each on 16 vCPUs (AMD EPYC, Intel Xeon)."]}